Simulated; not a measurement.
{"formula": "LiIn(IO3)4", "space_group": "P-1", "property": "Seebeck coefficient against doping and temperature", "of": {"carriers": "holes"}, "method": {"name": "Boltzmann equation at a constant relaxation time, on HSE06's bands with spin–orbit coupling, as our own script fitted them to its levels and r²SCAN's", "program": "The DFT code and BoltzTraP2 26.3.1", "known_error": "In our only tests with gaps over 1 eV in r²SCAN, on three oxides and TiCoSb, whose gaps reach 2.2 eV, it fell short of all 14 measured coefficients, typically by a third. Our checks add no k-points between the lines that a note describes, so a value can occasionally be off by several times what they show, above all where many bands cross near an edge, as in a supercell."}, "notes": ["Each mass is that of one parabolic band with as many holes and the same conductivity or Seebeck coefficient.", "The values without an axis are for grains of all orientations side by side. In so low a symmetry the axes are the conductivity's principal ones, which are found anew at each doping and temperature.", "While one sign of carrier conducts, the coefficient depends on how the relaxation time changes with energy, and not on its length. The second set of values has scattering in proportion to the density of states, which in doped crystals missed measurements by more, nearly always falling short, and sometimes had the wrong sign.", "Doping only moves the Fermi level in the static crystal's bands, which is crude at 10²¹ per cm³. Phonon drag and polarons are left out, and whether the crystal can be so doped or so heated isn't calculated.", "The remaining notes are on the crystal's structure and ground state.", "The gap in r²SCAN+rVV10 is typically 20 to 30% too narrow, by our tests."], "caution": "Some of these results are doubtful; see the notes after them.", "structure": {"cell": {"a": 4.829, "b": 6.463, "c": 8.531, "alpha": 85.91, "beta": 89.75, "gamma": 88.94}, "sites": [["Li", "1a", 0, 0, 0], ["In", "1c", 0, 0.5, 0], ["I", "2i", 0.013, 0.7988, 0.6577], ["I", "2i", 0.4913, 0.7227, 0.2625], ["O", "2i", 0.1436, 0.7661, 0.8626], ["O", "2i", 0.2097, 0.0327, 0.6043], ["O", "2i", 0.2441, 0.6144, 0.5727], ["O", "2i", 0.2536, 0.2665, 0.8962], ["O", "2i", 0.2827, 0.5123, 0.1913], ["O", "2i", 0.2788, 0.9384, 0.1878]], "relaxed_in": "r²SCAN+rVV10", "starting_structure": "a calculated one from the Materials Project"}, "values": {"net_doping_per_cm3": [1e+18, 1e+19, 1e+20, 1e+21], "seebeck_coefficient_microvolt_per_K": {"300 K": [666, 468, 273, 100], "600 K": [748, 549, 352, 163], "900 K": [796, 598, 400, 208]}, "seebeck_coefficient_with_scattering_by_density_of_states_microvolt_per_K": {"300 K": [608, 410, 217, 74], "600 K": [707, 509, 313, 133], "900 K": [759, 560, 363, 173]}, "seebeck_coefficient_by_axis_microvolt_per_K": {"best conducting": {"300 K": [675, 477, 283, 111], "600 K": [746, 547, 349, 152], "900 K": [776, 578, 379, 180]}, "second": {"300 K": [649, 450, 253, 55], "600 K": [732, 534, 338, 173], "900 K": [832, 634, 439, 271]}, "third": {"300 K": [646, 448, 252, 94], "600 K": [788, 590, 395, 217], "900 K": [839, 640, 441, 238]}}, "conductivity_over_relaxation_time_1e18_per_ohm_m_s": {"300 K": [0.0065, 0.064, 0.62, 4.6], "600 K": [0.0045, 0.044, 0.44, 3.8], "900 K": [0.0036, 0.036, 0.36, 3.3]}, "conductivity_over_relaxation_time_by_axis_1e18_per_ohm_m_s": {"best conducting": {"300 K": [0.013, 0.13, 1.2, 10], "600 K": [0.0093, 0.093, 0.92, 8.1], "900 K": [0.0072, 0.071, 0.71, 6.4]}, "second": {"300 K": [0.0045, 0.045, 0.43, 2.5], "600 K": [0.0026, 0.026, 0.25, 2.0], "900 K": [0.0022, 0.022, 0.22, 2.1]}, "third": {"300 K": [0.0021, 0.021, 0.19, 1.2], "600 K": [0.0015, 0.015, 0.15, 1.3], "900 K": [0.0015, 0.015, 0.15, 1.4]}}, "fermi_level_below_the_valence_band_top_eV": {"300 K": [-0.14, -0.08, -0.02, 0.06], "600 K": [-0.34, -0.22, -0.1, 0.04], "900 K": [-0.56, -0.38, -0.2, -0.01]}, "conductivity_mass_in_electron_masses": {"300 K": [4.4, 4.4, 4.5, 6.1], "600 K": [6.3, 6.3, 6.4, 7.4], "900 K": [7.8, 7.8, 7.9, 8.6]}, "seebeck_mass_in_electron_masses": {"300 K": [3.8, 3.8, 3.8, 3.6], "600 K": [3.6, 3.6, 3.6, 3.5], "900 K": [3.5, 3.5, 3.5, 3.4]}, "highest_power_factor_over_relaxation_time_1e10_W_per_m_K2_s": {"300 K": 6.0, "600 K": 10, "900 K": 14}, "doping_at_that_power_factor_per_cm3": {"300 K": 4e+20, "600 K": 9e+20, "900 K": 1e+21}, "seebeck_coefficient_at_that_power_factor_microvolt_per_K": {"300 K": 170, "600 K": 175, "900 K": 208}, "gap_of_these_bands_eV": 4.6}, "ground_state": {"method": "r²SCAN+rVV10", "program": "dft", "energy_above_hull_meV_per_atom": 0, "magnetic_order": "none"}, "notes_on_the_results": {"notes": ["The bands are r²SCAN's, corrected by a fit to HSE06's own levels at 40 k-points. Near the edges the fit misses a point that is left out of it by about 5 meV, on average.", "The bands have a gap of 4.60 eV, against a gap of 3.72 eV in r²SCAN with spin–orbit coupling.", "Within 0.3 eV of their top, the valence bands have maxima at the zone-boundary point k = (0.5, 0.5, 0) (one valley), at a point near k = (−0.43, 0.22, 0.4) (2 valleys, 0.23 eV lower) and at a point near k = (0.15, −0.42, 0.02) (2 valleys, 0.26 eV lower). Here k is in the reciprocal axes of the conventional cell. Valleys with a barrier of under 15 meV between them count as one. Where two bands cross, the interpolation can make the crossing look like a valley.", "The sums count the calculated bands' states within 1.2 eV of the band edges, with BoltzTraP2's limit on the Fermi function's argument (fd._FD_XMAX) set to 60. For the second set, our script finds the mean squared velocity at each energy in bins of 0.005 meV, on up to eight randomly shifted k-meshes.", "BoltzTraP2 interpolated the bands from 940 k-points that symmetry leaves distinct, and misses further points near the edges by about 1 meV. The crystal's lattice planes lie up to 8.5 Å apart, so each k-point near a band edge was put on a line of 12 across the zone, at right angles to those planes. As a check, the sums were repeated with lines of half as many, and with a Fourier series that is smoother from one line to the next, each time with other random shifts. That changes the given tables of Seebeck coefficients and conductivities by 1% or less, with a coefficient's size taken as at least 86 μV/K and at most 500.", "The highest power factor is sought among the dopings of 10¹⁷ to 10²¹ per cm³ that give the coefficient the carriers' own sign, and leave the Fermi level within 0.5 eV of the gap. At 900 K it is still rising at one of those limits."]}, "run_times": {"this_property": ["r²SCAN single point (18 atoms, 36 k-points): 12 s on 4 vCPUs (AMD EPYC).", "r²SCAN single point (18 atoms, 144 k-points): 18 s on 16 vCPUs (AMD EPYC).", "r²SCAN single point with band energies, 2 runs (18 atoms, 36 k-points): 7 s (bands at 39 k-points) and 9 s (bands at 156 k-points) on 16 vCPUs (AMD EPYC).", "r²SCAN single point with band energies, 2 runs (18 atoms, 36 k-points, bands at 15 k-points): 15 to 19 s each on 4 vCPUs (AMD EPYC).", "r²SCAN+SOC single point with band energies, 5 runs (18 atoms, 36 k-points): from 12 s (bands at 10 k-points) to 42 s (bands at 86 k-points) on 16 vCPUs (AMD EPYC), summing to 2.6 min.", "Gaussian-process model of a hybrid's correction to the bands, 3 runs: 2 s each on 4 vCPUs (AMD EPYC), summing to 6 s.", "HSE06+SOC single point with band energies, 3 runs (18 atoms, 18 k-points, light settings): from 94 s (bands at 9 k-points) to 2.4 min (bands at 12 k-points) on 16 vCPUs (AMD EPYC), summing to 5.8 min.", "r²SCAN+SOC single point with band energies, 7 runs (18 atoms, 36 k-points): from 48 s (bands at 95 k-points) to 2.4 min (bands at 96 k-points) on 16 vCPUs (Intel Xeon), summing to 11 min.", "BoltzTraP2, band interpolation and Boltzmann transport, 3 runs (18 atoms, 14 bands): from 16 s (940 irreducible k-points) to 17 s (472 irreducible k-points) on 4 vCPUs (AMD EPYC), summing to 49 s.", "BoltzTraP2, band interpolation and search for valleys (18 atoms, 14 bands, 277 irreducible k-points): 2 s on 4 vCPUs (AMD EPYC).", "Together these used 5.5 vCPU-hours."]}}